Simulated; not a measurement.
{"formula": "CsBiO2", "space_group": "C2/c", "property": "relaxed structure and formation energy", "method": {"name": "r²SCAN", "program": "dft", "known_error": "On oxides and halides in our tests, it missed measured formation enthalpies by 0.07 eV per atom and volumes by 1% on average. Its competing phases and elements may have used any of our builds. Put on one zero, their energies agreed within 0.13 meV per atom in nine of ten, but about one magnetic run in fifty ended in another state."}, "notes": ["A learned potential took the relaxation's first steps, and DFT finished it. No distortion of lower symmetry was looked for, except any that an order of spins or orbitals brings, so the crystal may be unstable against one.", "The values with spin–orbit coupling rest on a further run, with no atom moved. All the others leave it out. In our tests on four compounds of Pb, formation energies lay 0.12 eV per atom below measured enthalpies on average without the coupling, and 0.03 below with it.", "The hull is built from a list of measured and predicted phases of these elements, in the same method. Most of those were relaxed by a learned potential and then loosely by DFT, which in a few left the potential's cell as it was.", "Without spin–orbit coupling, which lowers free atoms of Tl, Pb, Bi and Po, the cohesive energy is too high.", "The formation energy is relative to bcc Cs, rhombohedral Bi and O₂ molecules.", "Our list of phases has no other structure of this formula, so none was compared."], "structure": {"cell": {"a": 8.308, "b": 9.403, "c": 5.976, "beta": 122.69}, "sites": [["Cs", "4e", 0, 0.1417, 0.25], ["Bi", "4e", 0, 0.5869, 0.25], ["O", "8f", 0.1752, 0.4469, 0.208]], "relaxed_in": "r²SCAN", "before_relaxation": {"source": "a calculated one from the Materials Project", "space_group": "C2/c", "cell": {"a": 8.309, "b": 9.316, "c": 5.99, "beta": 122.53}, "sites": [["Cs", "4e", 0, 0.1415, 0.25], ["Bi", "4e", 0, 0.5879, 0.25], ["O", "8f", 0.1762, 0.446, 0.2054]]}}, "values": {"formation_energy_eV_per_atom": -1.454, "energy_above_hull_meV_per_atom": 0, "cohesive_energy_eV_per_atom": 3.62, "band_gap_eV": 2.74, "gap_is_direct": false, "least_direct_gap_eV": 2.75, "density_g_per_cm3": 6.32, "volume_Å3_per_atom": 24.56, "magnetic_order": "none", "formation_energy_with_spin_orbit_eV_per_atom": -1.366, "band_gap_with_spin_orbit_eV": 2.65, "least_direct_gap_with_spin_orbit_eV": 2.65, "dimensions_of_bonding": 3, "is_polar": false, "nearest_neighbours_Å": {"Bi–O": 2.08, "Cs–O": 3.0}, "neighbours": {"Cs": "6 O (2 at 3.00, 2 at 3.16 and 2 at 3.29 Å)", "Bi": "4 O (2 at 2.08 and 2 at 2.33 Å, the nearest two 101° apart) [BiO₄, all to one side, with angles of 79, 91, 101 and 164°]", "O": "2 Bi at 2.08 and 2.33 Å (101° apart) and 3 Cs (1 at 3.00, 1 at 3.16 and 1 at 3.29 Å)"}, "shortest_distances_of_other_pairs_Å": {"Bi–Bi": 3.41, "Cs–Bi": 3.93}, "lowest_mixture_of_other_formulas": [{"formula": "Cs6Bi4O9", "space_group": "P-1", "share_of_atoms": 0.594, "formation_energy_eV_per_atom": -1.456, "structure_is_from": "the Materials Project"}, {"formula": "Cs2Bi4O7", "space_group": "C2/c", "share_of_atoms": 0.406, "formation_energy_eV_per_atom": -1.412, "structure_is_from": "the Materials Project"}], "energy_above_that_mixture_meV_per_atom": -16}, "notes_on_the_results": {"notes": ["Through its 4 O, Bi shares edges with 2 Bi. That count leaves out Cs.", "The relaxed crystal is itself among the listed phases, one from the Materials Project, and the Materials Project or the COD lists a sample in its space group.", "No moments survive from a start with parallel spins.", "The band gap is indirect, from the zone-boundary point k = (0, 1, 0) to a point near k = (0.09, 1, 0.09). At their nearest, the two edges' k-points lie 0.17 Å⁻¹ apart. The least direct gap lies at a point near k = (0.1, 0.98, 0.08). Here k is in the reciprocal axes of the conventional cell.", "Without spin–orbit coupling, a wide gap in r²SCAN of an oxide of Bi is typically within about 10% of the measured edge of absorption."]}, "run_times": {"relaxation_and_ground_state": ["r²SCAN single point, 3 runs (8 atoms): from 6 s (48 k-points, spin-polarised) to 7 s (224 k-points) on 4 vCPUs, summing to 19 s.", "r²SCAN relaxation (8 atoms, 48 k-points, 7 steps): 20 s on 16 vCPUs (AMD EPYC).", "r²SCAN single point with band energies, 3 runs (8 atoms, 48 k-points): from 6 s (bands at 16 k-points) to 8 s (bands at 19 k-points) on 4 vCPUs (Intel Xeon), summing to 22 s.", "r²SCAN+SOC single point with band energies (8 atoms, 36 k-points, bands at 13 k-points): 11 s on 4 vCPUs (AMD EPYC 9R45).", "Together these used 8.8 vCPU-minutes."]}}